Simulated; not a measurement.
{"property": "binding energies and charge levels of a defect pair", "host": "zinc-blende ZnS", "formula": "ZnS", "space_group": "F-43m", "defect": "a vacancy of Zn next to an interstitial H", "symbol": "v_Zn–H_i", "method": "The defects' values and the gaps are calculated by DFT, and not measured. The main ones are the hybrid HSE06's, with r²SCAN's beside them where those were obtained. The program is the DFT code (and for some runs version 0.2.0), a plane-wave PAW code, at 420 eV, with one mean-value k-point in each supercell. In every functional the cell is held at r²SCAN's lattice, and the host's sites and the distances between them are r²SCAN's. At each charge r²SCAN relaxed many starts in the small cell (sites, bonds made or broken, spins and random moves), and the best of those in the main cell. HSE06 then relaxed the best few at the charges that might be stable, with further starts where a carrier might settle on one atom. Charged cells have Kumagai and Oba's correction (Phys. Rev. B 89, 195205), by our own code, with the static permittivity. Band edges are the perfect crystal's in the same functional, a hybrid's from a coarse mesh plus r²SCAN's change to a fine one, and they aren't shifted to the measured gap. As a check of the size, r²SCAN's lowest structures were relaxed again in the large cell. There is no spin–orbit coupling, dispersion term or vibrational energy. Each run's spin is collinear and fixed. Open shells with no net spin were tried only on dangling bonds in a covalent crystal, or where some moments had turned over by themselves. Holes on separate anions were mostly tried only with parallel spins, so their net spin is undecided.", "known_error": "Against 60 measured levels of pairs, most of them in Si and none a deep one in an oxide, this method's HSE06 missed by 0.09 eV on average and by at most 0.42, so close levels or spins may be in the wrong order, and 14 of the 60 came out metastable or at or beyond a band's edge. Against 18 measured binding energies HSE06 missed by 0.21 eV on average and by at most 0.74, nearly always binding too strongly. Other functionals' values weren't checked against measurements. Levels in wide-gap oxides and nitrides are probably less sure, since they move with the share of exact exchange. The large cell moved about 95% of r²SCAN's levels and bindings by 0.09 eV or less, though it tends to move a layered host's further. Searching 61 defects again, with three times the random moves, found a lower state in HSE06 for 5 of them, by 0.2 to 0.5 eV, and at 7 of 183 stable charges.", "definitions": "The two parts are nearest neighbours of their kinds of site, and an interstitial lies beside its partner or on an atom beside it. A binding energy is the separate parts' energy less the pair's, so it's positive where they attract. At a fixed charge the parts share it in the cheapest way that their counted states allow, which may leave a hole (h⁺) or an electron (e⁻) to the crystal. At a given Fermi level each has its own stable charge, and electrons come and go at that level. A neutral defect is the lowest of its neutral state and its charged ones with their carriers given to the crystal, at the band's edge or self-trapped. Each charge has the lowest sites, shape and spin that were found for it, so a level may join states on unlike sites. Levels are thermodynamic. Stable charges, structures and unlabelled values are HSE06's. A level at or just beyond an edge is of a localised state, and may lie inside the real gap, above all where HSE06's is too narrow. Another functional's values are for the same charges, from its own valence band, and may lie outside its own gap. They're left out where no such state was obtained in it, or its lowest isn't counted. A state isn't counted if a carrier has over 30% of its weight spread on the far half of the atoms, so shallow, hydrogen-like levels are missing, and such a donor or acceptor shows as charged across the gap. Nor is one in which the host breaks down at an extreme charge, by joining its anions with more holes than the parts bring or by further atoms leaving their sites, though most that have a milder charge's shape do count, as do most pairs with v_O at +2. Such states weren't searched in full. A state's energy is its cell's less the perfect cell's, with its electrons exchanged at the valence band's top and no reservoir for its atoms. Its nearest atoms are in Å from its middle. An atom's moment is the spin in its share of the cell, which can be a neighbour's dangling bond's. A small v is a vacancy.", "notes_with_values_in_HSE06_unless_they_name_another_method": ["Some of these results are doubtful; see the notes after them."], "band_gap_eV": {"HSE06": 3.37, "r2SCAN": 2.7}, "binding_energies": {"at_fixed_charge": [{"reaction": "v_Zn(0) + H_i(+1) → v_Zn–H_i(+1)", "binding_eV": {"HSE06": 1.47}}, {"reaction": "v_Zn(-2) + H_i(+1) → v_Zn–H_i(-1)", "binding_eV": {"HSE06": 2.28, "r2SCAN": 2.19, "r2SCAN_in_the_large_cell": 2.18}}], "by_fermi_level_in_HSE06": [{"fermi_level": "the valence band's top", "reaction": "v_Zn(+1) + H_i(+1) + e⁻ → v_Zn–H_i(+1)", "binding_eV": {"HSE06": 1.32}}, {"fermi_level": "mid-gap", "reaction": "v_Zn(-2) + H_i(+1) → v_Zn–H_i(-1)", "binding_eV": {"HSE06": 2.28}}, {"fermi_level": "the conduction band's bottom", "reaction": "v_Zn(-2) + H_i(-1) → v_Zn–H_i(-1) + 2 e⁻", "binding_eV": {"HSE06": -0.06}}], "between_neutral_defects_in_HSE06": {"binding_eV": {"HSE06": 3.53}, "with_their_carriers_in_the_crystal": []}}, "stable_charges_in_HSE06": [1, -1], "charge_transition_levels": [{"transition": "(+1/-1)", "above_valence_band_eV": {"HSE06": 0.53}, "below_conduction_band_in_HSE06_eV": 2.84}], "levels_of_metastable_charges_between": [{"transition": "(+1/0)", "above_valence_band_eV": {"HSE06": 0.66}, "below_conduction_band_in_HSE06_eV": 2.71}, {"transition": "(0/-1)", "above_valence_band_eV": {"HSE06": 0.4, "r2SCAN": 0.22}, "below_conduction_band_in_HSE06_eV": 2.98}], "parts_alone": {"v_Zn": {"stable_charges_in_HSE06": [1, 0, -2], "charge_transition_levels": [{"transition": "(+1/0)", "above_valence_band_eV": {"HSE06": 0.16, "r2SCAN": -0.13, "r2SCAN_in_the_large_cell": -0.1}, "below_conduction_band_in_HSE06_eV": 3.22}, {"transition": "(0/-2)", "above_valence_band_eV": {"HSE06": 0.94, "r2SCAN": 0.44, "r2SCAN_in_the_large_cell": 0.42}, "below_conduction_band_in_HSE06_eV": 2.44}], "levels_of_metastable_charges_between": [{"transition": "(0/-1)", "above_valence_band_eV": {"HSE06": 1.0, "r2SCAN": 0.26, "r2SCAN_in_the_large_cell": 0.25}, "below_conduction_band_in_HSE06_eV": 2.38}, {"transition": "(-1/-2)", "above_valence_band_eV": {"HSE06": 0.87, "r2SCAN": 0.61, "r2SCAN_in_the_large_cell": 0.6}, "below_conduction_band_in_HSE06_eV": 2.5}]}, "H_i": {"stable_charges_in_HSE06": [1, -1], "charge_transition_levels": [{"transition": "(+1/-1)", "above_valence_band_eV": {"HSE06": 2.2, "r2SCAN": 1.7, "r2SCAN_in_the_large_cell": 1.7}, "below_conduction_band_in_HSE06_eV": 1.17}], "levels_of_metastable_charges_between": [{"transition": "(+1/0)", "above_valence_band_eV": {"HSE06": 2.72, "r2SCAN": 2.16, "r2SCAN_in_the_large_cell": 2.16}, "below_conduction_band_in_HSE06_eV": 0.65}, {"transition": "(0/-1)", "above_valence_band_eV": {"HSE06": 1.68, "r2SCAN": 1.24, "r2SCAN_in_the_large_cell": 1.24}, "below_conduction_band_in_HSE06_eV": 1.69}]}}, "states": [{"method": "HSE06", "charge": 1, "stable_for_fermi_levels_eV": [0.0, 0.53], "net_spin_μB": 0, "structure": "One H lies between the sites, with 1 S at 1.35 Å. A 4-fold site of Zn is empty, 1.18 Å from the H. Of the host's other atoms, these have drawn together: S–S from 3.81 to 2.11 Å. Of the host's other atoms, these have drawn apart: Zn–S from 2.33 to 3.60 Å and S–Zn from 2.33 to 3.60 Å.", "energy_eV": {"HSE06": 3306.043}, "of_which_Kumagai_Oba_correction_eV": 0.081, "nearest_atoms": ["H -0.31 -0.40 0.30", "S -1.13 -1.09 1.13", "S -0.45 1.90 -1.03", "S 1.04 1.90 0.46", "S 1.57 -0.92 -1.57", "Zn -2.42 -2.41 -0.36", "Zn 0.36 -2.41 2.42", "Zn -2.43 0.46 2.43"], "next_state_found": {"method": "HSE06", "higher_by_eV": {"HSE06": 0.65}, "net_spin_μB": 2, "structure": "One H lies between the sites, with 1 S at 1.35 Å. A 4-fold site of Zn is empty, 1.15 Å from the H. Its largest moments, in μB, are 0.47 on S, 0.44 on S and 0.34 on S."}}, {"method": "HSE06", "charge": 0, "stable_for_fermi_levels_eV": null, "net_spin_μB": 1, "structure": "One H lies between the sites, with 1 S at 1.36 Å. A 4-fold site of Zn is empty, 1.12 Å from the H. Its largest moments, in μB, are 0.62 on S.", "energy_eV": {"HSE06": 3306.704}, "of_which_Kumagai_Oba_correction_eV": 0}, {"method": "HSE06", "charge": -1, "stable_for_fermi_levels_eV": [0.53, 3.37], "net_spin_μB": 0, "structure": "One H lies between the sites, with 1 S at 1.36 Å. A 4-fold site of Zn is empty, 1.11 Å from the H.", "energy_eV": {"HSE06": 3307.102}, "of_which_Kumagai_Oba_correction_eV": 0.194, "nearest_atoms": ["H 0.32 0.32 0.32", "S 1.10 1.10 1.10", "S -1.59 -1.59 0.98", "S -1.59 0.98 -1.59", "S 0.99 -1.59 -1.59", "Zn -0.40 2.41 2.41", "Zn 2.41 2.41 -0.41", "Zn 2.41 -0.40 2.41"]}], "search": {"charges_tried": [-3, -2, -1, 0, 1, 2, 3], "r2SCAN_relaxations_in_the_small_cell": 370, "r2SCAN_relaxations_in_the_main_cell": 32, "HSE06_relaxations": 9}, "host_crystal": {"lattice": "relaxed in r²SCAN", "primitive_cell_Å": ["2.6945 -2.6945 0.0000", "-2.6945 0.0000 -2.6945", "2.6945 2.6945 0.0000"], "atoms_Å": ["Zn 0.0000 0.0000 0.0000", "S 1.3472 -1.3472 -1.3472"], "static_permittivity_in_r2SCAN_xx_yy_zz": [8.5, 8.5, 8.5], "supercells": {"small": {"atoms": 64, "nearest_image_Å": 10.8}, "main": {"atoms": 216, "nearest_image_Å": 16.2, "matrix": [[-3, 0, 3], [-3, 0, -3], [-3, -6, -3]], "k_point": [0.23, -0.23, -0.25]}, "large": {"atoms": 512, "nearest_image_Å": 21.6}}}, "notes_on_the_results": {"notes_with_values_in_HSE06_unless_they_name_another_method": ["v_Zn–H_i(+1) has more bonds between the host's anions than at -1, so its further holes may be held by the rearranged host as much as by the defect.", "v_Zn(+1) has more bonds between the host's anions than at -2, so its further holes may be held by the rearranged host as much as by the defect."]}, "run_times": ["search of many r²SCAN relaxations, four at a time, in the small cell, 12 runs (63 to 65 atoms): 728 to 1,807 s each on 16 vCPUs (AMD EPYC).", "r²SCAN relaxation, in the main cell, 33 runs: 4 to 15 s each on one H100.", "HSE06 band edges, in the primitive cell (2 atoms): 10 s on 32 vCPUs (AMD EPYC).", "r²SCAN band edges, in the primitive cell, 2 runs (2 atoms): 5 to 21 s each on 32 vCPUs (AMD EPYC).", "HSE06 relaxation, in the main cell, 10 runs: 10 to 676 s each on one H100.", "r²SCAN relaxation, in the large cell, 3 runs: 10 to 14 s each on one H100."]}